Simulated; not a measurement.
{"material": "C49-TiSi₂ on O-terminated diamond(110)", "family": "contacts to diamond", "design": {"semiconductor": "diamond", "face": "(110)", "contact": "C49-TiSi2", "termination": "O"}, "name": "C49-TiSi₂ on O-terminated diamond(110)", "semiconductor": "diamond", "semiconductor_face": "(110)", "contact": "C49-TiSi2", "contact_structure": "C49", "contact_space_group": "Cmcm", "spin": "none, so any magnetic order is left out", "terminating_element": "O", "segregated_element": null, "method": "Periodic cells of alternating semiconductor and contact, each with two interfaces and its own orientation of the contact, which takes the strain. The learned potential PET-MAD chose each cell's endings and arrangement. Our DFT code then relaxed all but the semiconductor's middle in r²SCAN (PAW, 480 eV). A barrier joins r²SCAN's Fermi level to the bulk's HSE06 band edges through the electrostatic potential in that middle, with spin–orbit coupling in the valence edge. It and the interface energy are means of the cell's two interfaces. The interface energy is against the bulk semiconductor and the strained contact, whose strain energy is the learned potential's, at the chemical potentials given, which are in the middle of any range that is left free, and against the pure element for any added atoms. That with no reservoir has each cell at the potentials that favour it least, of those that the two crystals allow. A relaxation has settled once its forces are under 0.12 eV/Å and the next step promises under 0.03 eV, or once they are under 0.35 eV/Å and two steps have gained under 0.03 eV.", "check_against_measurements": {"summary": "This method failed its comparison with measurements on such contacts. Against published hole barriers of 38 contacts on bare or terminated diamond, it was 0.62 eV off (root mean square), and 0.31 eV too high on average. The difference between two contacts or terminations was 0.66 eV off, which ties with the 0.67 eV of predicting none. Compounds and interface energies are unchecked. That comparison came before terminated faces were made to keep their order, and a rerun of most of those cases was no better. The calculated gap is 5.30 eV, against a measured 5.47 (as quoted by Baumann and Nemanich, Journal of Applied Physics 83, 2072, 1998). So these values are this method's, and aren't known to be a real contact's.", "properties": {}}, "notes": ["the interface energy includes the added atoms' binding, against their own gas or crystal, so it can be negative", "every interface is clean and at 0 K; the search lets the outer 3 to 4 Å of each crystal mix, which for a reactive metal can take up most or all of the contact, as that may be only 11 Å thick", "the search is short and can miss the lowest arrangement, and the barriers have no image lowering or band bending", "the k-mesh is shifted to leave out the zone's centre, so states at a band's very edge aren't sampled; a negative barrier means that the Fermi level lies in the band, and its size is rough", "VASP supplied the band edges' small steps from the k-mesh to the true extrema, and the spin–orbit shift", "each face has one terminating atom for each of its outer atoms, and the search favoured arrangements that keep that layer on it under the contact"], "electron_barrier_eV": 3.8, "hole_barrier_eV": 1.5, "hse06_band_gap_eV": 5.3, "interface_energy_J_per_m2": -2.8, "interface_energy_with_no_reservoir_J_per_m2": -2.28, "values_are": "means over the cells", "cells_without_a_result": 0, "barrier_standard_error_eV": 0.37, "barrier_standard_error_is": "from the 0.52 eV by which such a contact's cells usually scatter", "chemical_potentials_against_the_elements_eV": {"C": 0.0, "Ti": -0.83, "Si": -0.41}, "cells": [{"contact_face": "(010)", "contact_strains_percent": [0.5, -5.4], "area_angstrom2": 35.9, "formula": "C112O16Si30Ti18", "electron_barrier_eV": 3.48, "hole_barrier_eV": 1.82, "interface_energy_J_per_m2": -2.76, "k_mesh": [6, 4, 1], "largest_force_eV_per_angstrom": 0.276, "relaxation_settled": true, "thickest_mixed_layer_angstrom": 0.0, "contact_atoms": 48, "contact_atoms_over_3.6_angstrom_from_the_semiconductors": 42, "structure_from_the_learned_potential": {"lattice_angstrom": [[-5.035, 0.0, 0.0], [-2.518, -7.121, 0.0], [1.255, -1.775, 39.263]], "species": ["Si", "Si", "Si", "Si", "Si", "Si", "Ti", "Ti", "Ti", "O", "O", "O", "O", "O", "O", "O", "O", "C", "C", "C", "C", "C", "C", "C", "C", "C", "C", "C", "C", "C", "C", "C", "C", "C", "C", "C", "C", "C", "C", "C", "C", "C", "C", "C", "C", "C", "C", "C", "C", "C", "C", "C", "C", "C", "C", "C", "C", "C", "C", "C", "C", "C", "C", "C", "C", "C", "C", "C", "C", "C", "C", "C", "C", "C", "C", "C", "C", "C", "C", "C", "C", "C", "C", "C", "C", "C", "C", "C", "C", "C", "C", "C", "C", "C", "C", "C", "C", "C", "C", "C", "C", "C", "C", "C", "C", "C", "C", "C", "C", "C", "C", "C", "C", "C", "C", "C", "C", "C", "C", "C", "C", "C", "C", "C", "C", "C", "C", "C", "C", "O", "O", "O", "O", "O", "O", "O", "O", "Ti", "Ti", "Ti", "Si", "Si", "Si", "Si", "Si", "Si", "Ti", "Ti", "Ti", "Si", "Si", "Si", "Si", "Si", "Si", "Ti", "Ti", "Ti", "Si", "Si", "Si", "Si", "Si", "Si", "Ti", "Ti", "Ti", "Si", "Si", "Si", "Si", "Si", "Si", "Ti", "Ti", "Ti"], "cartesian_positions_angstrom": [[-5.67, -3.107, -12.811], [-5.584, -5.492, -12.788], [-0.728, -0.726, -12.786], [-3.262, -0.745, -12.69], [-3.049, -5.471, -12.688], [-3.151, -3.108, -12.662], [-4.412, -6.666, -10.61], [-1.519, -4.223, -10.56], [-4.791, -2.0, -10.551], [-6.159, -5.83, -9.612], [-0.135, -0.386, -9.606], [-4.914, -3.865, -9.592], [-1.396, -2.362, -9.586], [-2.398, -0.554, -9.269], [-3.908, -5.668, -9.262], [-2.6, -4.176, -9.197], [-3.709, -2.044, -9.19], [-2.526, -7.098, -8.245], [-6.289, -6.242, -8.249], [-1.276, -2.695, -8.195], [-5.024, -3.524, -8.197], [-3.776, -6.241, -8.068], [-5.042, -7.106, -8.07], [-3.769, -2.685, -8.033], [-2.533, -3.537, -8.034], [-5.041, -4.468, -6.961], [-1.253, -1.752, -6.963], [-6.299, -5.329, -6.964], [-5.032, -0.894, -6.962], [-2.526, -0.901, -6.885], [-3.77, -5.328, -6.89], [-3.785, -1.768, -6.866], [-2.512, -4.457, -6.868], [-6.296, -6.228, -5.682], [-5.04, -3.561, -5.676], [-2.519, -7.116, -5.684], [-1.258, -2.671, -5.685], [-5.035, -7.118, -5.651], [-3.774, -6.221, -5.649], [-3.786, -2.671, -5.64], [-2.517, -3.561, -5.637], [-5.035, -4.448, -4.413], [-5.039, -0.888, -4.415], [-1.258, -1.777, -4.416], [-6.29, -5.334, -4.41], [-2.519, -0.888, -4.405], [-3.772, -5.332, -4.399], [-2.51, -4.444, -4.394], [-3.782, -1.779, -4.398], [-5.036, -3.561, -3.147], [-6.294, -6.231, -3.147], [-2.518, -3.561, -3.147], [-3.777, -6.231, -3.147], [-2.518, 0.0, -3.147], [-3.777, -2.67, -3.147], [0.0, 0.0, -3.147], [-1.259, -2.67, -3.147], [-3.777, -1.78, -1.888], [-5.036, -4.451, -1.888], [-1.259, -1.78, -1.888], [-2.518, -4.451, -1.888], [-3.777, -5.341, -1.888], [-2.518, -0.89, -1.888], [-6.294, -5.341, -1.888], [-5.036, -0.89, -1.888], [-2.518, 0.0, -0.629], [-3.777, -2.67, -0.629], [0.0, 0.0, -0.629], [-1.259, -2.67, -0.629], [-2.518, -3.561, -0.629], [-3.777, -6.231, -0.629], [-5.036, -3.561, -0.629], [-6.294, -6.231, -0.629], [-3.777, -5.341, 0.629], [-2.518, -0.89, 0.629], [-6.294, -5.341, 0.629], [-5.036, -0.89, 0.629], [-1.259, -1.78, 0.629], [-2.518, -4.451, 0.629], [-3.777, -1.78, 0.629], [-5.036, -4.451, 0.629], [-2.518, -3.561, 1.888], [-3.777, -6.231, 1.888], [-5.036, -3.561, 1.888], [-6.294, -6.231, 1.888], [0.0, 0.0, 1.888], [-1.259, -2.67, 1.888], [-2.518, 0.0, 1.888], [-3.777, -2.67, 1.888], [-1.259, -1.78, 3.147], [-2.518, -4.451, 3.147], [-3.777, -1.78, 3.147], [-5.036, -4.451, 3.147], [-6.294, -5.341, 3.147], [-5.036, -0.89, 3.147], [-3.777, -5.341, 3.147], [-2.518, -0.89, 3.147], [-5.042, -3.56, 4.395], [-3.776, -6.232, 4.395], [-3.778, -2.673, 4.399], [-5.04, -7.123, 4.407], [-1.262, -2.667, 4.412], [-2.515, -3.558, 4.412], [-6.304, -6.233, 4.415], [-7.558, -7.125, 4.417], [-5.045, -4.451, 5.637], [-3.776, -5.344, 5.637], [-3.781, -1.787, 5.646], [-2.524, -0.892, 5.654], [-6.306, -5.343, 5.686], [-1.264, -1.777, 5.684], [-2.522, -4.449, 5.675], [-5.038, -0.896, 5.688], [-5.053, -3.556, 6.871], [-3.774, -6.241, 6.867], [-5.031, -7.112, 6.888], [-3.792, -2.688, 6.887], [-1.265, -2.682, 6.962], [-2.521, -3.546, 6.96], [-2.526, -7.111, 6.966], [-6.3, -6.256, 6.967], [-5.032, -4.476, 8.034], [-3.795, -5.321, 8.034], [-2.521, -0.902, 8.07], [-3.784, -1.77, 8.07], [-2.537, -4.485, 8.195], [-6.285, -5.31, 8.198], [-1.273, -1.764, 8.246], [-5.034, -0.912, 8.243], [-4.974, -3.832, 9.192], [-3.856, -5.961, 9.195], [-2.658, -0.324, 9.265], [-3.663, -2.341, 9.269], [-2.655, -4.148, 9.589], [-6.171, -5.647, 9.593], [-1.404, -2.174, 9.607], [-4.916, -0.503, 9.608], [-6.052, -3.782, 10.553], [-2.779, -6.011, 10.556], [-3.162, -1.326, 10.607], [-4.411, -4.89, 12.655], [-4.525, -2.528, 12.682], [-1.79, -0.132, 12.681], [-1.99, -2.506, 12.782], [-4.323, -0.152, 12.786], [-1.896, -4.891, 12.809], [-3.21, -3.702, 14.73], [-0.639, -1.329, 14.734], [-5.617, -6.076, 14.73], [-3.123, -6.077, 15.406], [-5.705, -3.7, 15.406], [-3.157, -1.328, 15.397], [-1.898, -4.886, 17.028], [-4.421, -2.512, 16.999], [-1.892, -0.14, 16.997], [-4.412, -0.14, 17.636], [-4.417, -4.886, 17.637], [-1.903, -2.511, 17.637], [-5.673, -6.071, 19.626], [-3.158, -3.697, 19.626], [-0.639, -1.323, 19.626], [-3.155, -6.07, 19.634], [-5.675, -3.696, 19.634], [-3.156, -1.322, 19.634], [-1.897, -4.885, 21.623], [-4.419, -2.51, 21.623], [-1.893, -0.139, 21.623], [-4.41, -0.138, 22.272], [-4.415, -4.885, 22.242], [-1.904, -2.51, 22.271], [-5.643, -6.072, 23.863], [-3.189, -3.694, 23.864], [-0.641, -1.322, 23.872], [-3.16, -1.323, 24.524], [-3.105, -6.069, 24.529], [-5.729, -3.697, 24.528]]}, "structure_relaxed_in_r2scan": {"lattice_angstrom": [[-5.035, 0.0, 0.0], [-2.518, -7.121, 0.0], [1.259, -1.785, 39.47]], "species": ["Si", "Si", "Si", "Si", "Si", "Si", "Ti", "Ti", "Ti", "O", "O", "O", "O", "O", "O", "O", "O", "C", "C", "C", "C", "C", "C", "C", "C", "C", "C", "C", "C", "C", "C", "C", "C", "C", "C", "C", "C", "C", "C", "C", "C", "C", "C", "C", "C", "C", "C", "C", "C", "C", "C", "C", "C", "C", "C", "C", "C", "C", "C", "C", "C", "C", "C", "C", "C", "C", "C", "C", "C", "C", "C", "C", "C", "C", "C", "C", "C", "C", "C", "C", "C", "C", "C", "C", "C", "C", "C", "C", "C", "C", "C", "C", "C", "C", "C", "C", "C", "C", "C", "C", "C", "C", "C", "C", "C", "C", "C", "C", "C", "C", "C", "C", "C", "C", "C", "C", "C", "C", "C", "C", "C", "C", "C", "C", "C", "C", "C", "C", "C", "O", "O", "O", "O", "O", "O", "O", "O", "Ti", "Ti", "Ti", "Si", "Si", "Si", "Si", "Si", "Si", "Ti", "Ti", "Ti", "Si", "Si", "Si", "Si", "Si", "Si", "Ti", "Ti", "Ti", "Si", "Si", "Si", "Si", "Si", "Si", "Ti", "Ti", "Ti", "Si", "Si", "Si", "Si", "Si", "Si", "Ti", "Ti", "Ti"], "cartesian_positions_angstrom": [[-5.665, -3.108, -12.831], [-5.609, -5.491, -12.81], [-0.686, -0.727, -12.81], [-3.218, -0.751, -12.761], [-3.077, -5.467, -12.76], [-3.148, -3.109, -12.722], [-4.408, -6.67, -10.608], [-1.497, -4.214, -10.536], [-4.795, -2.001, -10.535], [-6.159, -5.843, -9.634], [-0.133, -0.373, -9.633], [-4.902, -3.852, -9.59], [-1.391, -2.362, -9.591], [-2.388, -0.558, -9.269], [-3.904, -5.67, -9.265], [-2.57, -4.175, -9.176], [-3.718, -2.042, -9.177], [-2.522, -7.101, -8.256], [-6.289, -6.241, -8.258], [-1.271, -2.688, -8.197], [-5.019, -3.529, -8.195], [-3.769, -6.243, -8.077], [-5.045, -7.103, -8.082], [-3.767, -2.689, -8.029], [-2.522, -3.529, -8.027], [-5.036, -4.471, -6.966], [-1.262, -1.752, -6.965], [-6.298, -5.324, -6.969], [-5.036, -0.898, -6.969], [-2.53, -0.892, -6.891], [-3.764, -5.328, -6.891], [-3.786, -1.767, -6.864], [-2.51, -4.449, -6.861], [-6.295, -6.231, -5.692], [-5.04, -3.562, -5.678], [-2.518, -7.116, -5.691], [-1.252, -2.665, -5.68], [-5.038, -7.116, -5.65], [-3.774, -6.227, -5.652], [-3.786, -2.668, -5.637], [-2.511, -3.551, -5.631], [-5.038, -4.455, -4.412], [-5.038, -0.888, -4.416], [-1.259, -1.776, -4.412], [-6.295, -5.342, -4.414], [-2.521, -0.887, -4.402], [-3.777, -5.342, -4.4], [-2.516, -4.45, -4.395], [-3.782, -1.781, -4.393], [-5.036, -3.561, -3.147], [-6.294, -6.231, -3.147], [-2.518, -3.561, -3.147], [-3.777, -6.231, -3.147], [-2.518, 0.0, -3.147], [-3.777, -2.67, -3.147], [0.0, 0.0, -3.147], [-1.259, -2.67, -3.147], [-3.777, -1.78, -1.888], [-5.036, -4.451, -1.888], [-1.259, -1.78, -1.888], [-2.518, -4.451, -1.888], [-3.777, -5.341, -1.888], [-2.518, -0.89, -1.888], [-6.294, -5.341, -1.888], [-5.036, -0.89, -1.888], [-2.518, 0.0, -0.629], [-3.777, -2.67, -0.629], [0.0, 0.0, -0.629], [-1.259, -2.67, -0.629], [-2.518, -3.561, -0.629], [-3.777, -6.231, -0.629], [-5.036, -3.561, -0.629], [-6.294, -6.231, -0.629], [-3.777, -5.341, 0.629], [-2.518, -0.89, 0.629], [-6.294, -5.341, 0.629], [-5.036, -0.89, 0.629], [-1.259, -1.78, 0.629], [-2.518, -4.451, 0.629], [-3.777, -1.78, 0.629], [-5.036, -4.451, 0.629], [-2.518, -3.561, 1.888], [-3.777, -6.231, 1.888], [-5.036, -3.561, 1.888], [-6.294, -6.231, 1.888], [0.0, 0.0, 1.888], [-1.259, -2.67, 1.888], [-2.518, 0.0, 1.888], [-3.777, -2.67, 1.888], [-1.259, -1.78, 3.147], [-2.518, -4.451, 3.147], [-3.777, -1.78, 3.147], [-5.036, -4.451, 3.147], [-6.294, -5.341, 3.147], [-5.036, -0.89, 3.147], [-3.777, -5.341, 3.147], [-2.518, -0.89, 3.147], [-5.036, -3.56, 4.392], [-3.773, -6.231, 4.392], [-3.773, -2.668, 4.401], [-5.034, -7.124, 4.4], [-1.258, -2.669, 4.412], [-2.513, -3.561, 4.415], [-6.294, -6.232, 4.415], [-7.551, -7.122, 4.414], [-5.036, -4.45, 5.633], [-3.768, -5.344, 5.635], [-3.773, -1.783, 5.654], [-2.515, -0.888, 5.651], [-6.296, -5.339, 5.682], [-1.26, -1.777, 5.688], [-2.514, -4.449, 5.684], [-5.032, -0.898, 5.686], [-5.042, -3.554, 6.863], [-3.76, -6.242, 6.865], [-5.022, -7.11, 6.889], [-3.785, -2.681, 6.893], [-1.254, -2.679, 6.968], [-2.513, -3.537, 6.967], [-2.514, -7.118, 6.965], [-6.295, -6.256, 6.963], [-5.024, -4.476, 8.027], [-3.782, -5.321, 8.029], [-2.503, -0.901, 8.076], [-3.78, -1.762, 8.075], [-2.53, -4.481, 8.193], [-6.275, -5.316, 8.192], [-1.261, -1.763, 8.258], [-5.027, -0.907, 8.256], [-4.978, -3.828, 9.175], [-3.832, -5.971, 9.177], [-2.636, -0.327, 9.265], [-3.645, -2.336, 9.264], [-2.646, -4.155, 9.586], [-6.162, -5.638, 9.588], [-1.389, -2.159, 9.634], [-4.902, -0.514, 9.634], [-6.053, -3.789, 10.532], [-2.756, -6.004, 10.533], [-3.146, -1.331, 10.603], [-4.406, -4.894, 12.718], [-4.476, -2.536, 12.751], [-1.816, -0.131, 12.752], [-1.944, -2.512, 12.804], [-4.348, -0.156, 12.805], [-1.888, -4.894, 12.825], [-3.175, -3.706, 14.816], [-0.629, -1.334, 14.815], [-5.636, -6.082, 14.816], [-3.133, -6.081, 15.452], [-5.679, -3.707, 15.451], [-3.147, -1.334, 15.454], [-1.888, -4.894, 17.05], [-4.412, -2.52, 17.039], [-1.882, -0.148, 17.039], [-4.4, -0.146, 17.716], [-4.406, -4.894, 17.713], [-1.895, -2.521, 17.716], [-5.662, -6.081, 19.721], [-3.15, -3.707, 19.721], [-0.63, -1.334, 19.718], [-3.145, -6.081, 19.725], [-5.668, -3.707, 19.725], [-3.148, -1.334, 19.728], [-1.889, -4.894, 21.731], [-4.413, -2.521, 21.728], [-1.882, -0.146, 21.728], [-4.4, -0.147, 22.416], [-4.406, -4.894, 22.405], [-1.895, -2.52, 22.416], [-5.652, -6.081, 24.002], [-3.162, -3.707, 24.002], [-0.63, -1.334, 23.999], [-3.148, -1.333, 24.649], [-3.119, -6.082, 24.649], [-5.694, -3.706, 24.648]]}}, {"contact_face": "(010)", "contact_strains_percent": [5.9, 1.0], "area_angstrom2": 53.8, "formula": "C192O24Si40Ti24", "electron_barrier_eV": 4.13, "hole_barrier_eV": 1.17, "interface_energy_J_per_m2": -2.84, "k_mesh": [4, 4, 1], "largest_force_eV_per_angstrom": 0.199, "relaxation_settled": true, "thickest_mixed_layer_angstrom": 0.0, "contact_atoms": 64, "contact_atoms_over_3.6_angstrom_from_the_semiconductors": 56, "structure_from_the_learned_potential": {"lattice_angstrom": [[0.0, 7.121, 0.0], [-7.553, 0.0, 0.0], [3.152, -3.558, 41.435]], "species": ["Si", "Si", "Si", "Si", "Si", "Si", "Si", "Si", "Ti", "Ti", "Ti", "Ti", "O", "O", "O", "O", "O", "O", "O", "O", "O", "O", "O", "O", "C", "C", "C", "C", "C", "C", "C", "C", "C", "C", "C", "C", "C", "C", "C", "C", "C", "C", "C", "C", "C", "C", "C", "C", "C", "C", "C", "C", "C", "C", "C", "C", "C", "C", "C", "C", "C", "C", "C", "C", "C", "C", "C", "C", "C", "C", "C", "C", "C", "C", "C", "C", "C", "C", "C", "C", "C", "C", "C", "C", "C", "C", "C", "C", "C", "C", "C", "C", "C", "C", "C", "C", "C", "C", "C", "C", "C", "C", "C", "C", "C", "C", "C", "C", "C", "C", "C", "C", "C", "C", "C", "C", "C", "C", "C", "C", "C", "C", "C", "C", "C", "C", "C", "C", "C", "C", "C", "C", "C", "C", "C", "C", "C", "C", "C", "C", "C", "C", "C", "C", "C", "C", "C", "C", "C", "C", "C", "C", "C", "C", "C", "C", "C", "C", "C", "C", "C", "C", "C", "C", "C", "C", "C", "C", "C", "C", "C", "C", "C", "C", "C", "C", "C", "C", "C", "C", "C", "C", "C", "C", "C", "C", "C", "C", "C", "C", "C", "C", "C", "C", "C", "C", "C", "C", "C", "C", "C", "C", "C", "C", "C", "C", "C", "C", "C", "C", "C", "C", "C", "C", "C", "C", "O", "O", "O", "O", "O", "O", "O", "O", "O", "O", "O", "O", "Ti", "Ti", "Ti", "Ti", "Si", "Si", "Si", "Si", "Si", "Si", "Si", "Si", "Ti", "Ti", "Ti", "Ti", "Si", "Si", "Si", "Si", "Si", "Si", "Si", "Si", "Ti", "Ti", "Ti", "Ti", "Si", "Si", "Si", "Si", "Si", "Si", "Si", "Si", "Ti", "Ti", "Ti", "Ti", "Si", "Si", "Si", "Si", "Si", "Si", "Si", "Si", "Ti", "Ti", "Ti", "Ti"], "cartesian_positions_angstrom": [[-1.264, 7.075, -14.093], [-1.264, 3.515, -14.093], [-5.041, 3.376, -14.069], [-5.041, 6.937, -14.068], [-3.162, 5.221, -14.017], [-6.917, 1.659, -14.012], [-3.16, 1.661, -14.016], [-6.919, 5.219, -14.013], [-1.266, 5.532, -11.868], [-1.26, 1.972, -11.867], [-5.039, 4.681, -11.72], [-5.034, 1.121, -11.717], [-5.042, 6.406, -10.93], [-5.037, 2.847, -10.927], [-2.485, 6.414, -10.859], [-0.046, 6.41, -10.857], [-0.038, 2.854, -10.861], [-2.48, 2.854, -10.861], [-6.329, 4.57, -10.467], [-6.322, 1.012, -10.462], [-3.747, 1.011, -10.46], [-3.754, 4.571, -10.464], [-1.264, 0.985, -10.381], [-1.265, 4.544, -10.383], [-5.042, 6.18, -9.476], [-5.032, 2.621, -9.472], [-2.521, 6.174, -9.456], [-0.016, 6.168, -9.455], [-0.004, 2.614, -9.459], [-2.511, 2.614, -9.458], [-6.307, 5.338, -9.367], [-3.768, 1.777, -9.358], [-3.777, 5.339, -9.362], [-6.298, 1.781, -9.363], [-1.258, 1.765, -9.303], [-1.27, 5.322, -9.304], [-5.038, 0.018, -8.222], [-5.036, 3.585, -8.217], [0.0, 3.573, -8.204], [-0.003, 7.132, -8.202], [-2.524, 0.01, -8.202], [-2.523, 3.577, -8.202], [-3.78, 0.88, -8.154], [-3.778, 4.446, -8.155], [-6.298, 0.886, -8.153], [-6.298, 4.446, -8.156], [-1.26, 4.442, -8.114], [-1.266, 0.882, -8.116], [-5.039, 6.225, -6.942], [-5.038, 2.668, -6.934], [-2.524, 6.223, -6.928], [-7.553, 2.663, -6.93], [-2.522, 2.663, -6.927], [-7.554, 6.221, -6.93], [-3.783, 1.773, -6.915], [-6.292, 1.779, -6.914], [-3.784, 5.333, -6.912], [-6.294, 5.336, -6.916], [-1.263, 5.337, -6.886], [-1.259, 1.779, -6.891], [-0.0, -0.002, -5.668], [-2.518, 3.562, -5.663], [-2.516, 7.121, -5.665], [-5.037, 7.118, -5.677], [-5.034, 3.566, -5.671], [-0.001, 3.558, -5.664], [-3.775, 4.449, -5.657], [-3.777, 0.885, -5.66], [-6.296, 4.449, -5.664], [-6.296, 0.891, -5.661], [-1.258, 0.894, -5.651], [-1.259, 4.449, -5.648], [-5.036, 2.666, -4.408], [-7.55, 6.226, -4.408], [-2.522, 2.664, -4.408], [-7.547, 2.664, -4.406], [-2.519, 6.23, -4.407], [-6.29, 5.337, -4.405], [-5.031, 6.227, -4.409], [-3.779, 1.779, -4.409], [-3.772, 5.338, -4.405], [-1.258, 1.783, -4.398], [-6.292, 1.778, -4.405], [-1.26, 5.341, -4.399], [0.0, 0.0, -3.147], [-1.259, 4.451, -3.147], [0.0, 3.561, -3.147], [-1.259, 0.89, -3.147], [-5.036, 0.0, -3.147], [-6.294, 4.451, -3.147], [-5.036, 3.561, -3.147], [-6.294, 0.89, -3.147], [-2.518, 0.0, -3.147], [-3.777, 4.451, -3.147], [-2.518, 3.561, -3.147], [-3.777, 0.89, -3.147], [-6.294, 1.78, -1.888], [0.0, 6.231, -1.888], [-6.294, 5.341, -1.888], [0.0, 2.67, -1.888], [-3.777, 1.78, -1.888], [-5.036, 6.231, -1.888], [-3.777, 5.341, -1.888], [-5.036, 2.67, -1.888], [-1.259, 1.78, -1.888], [-2.518, 6.231, -1.888], [-1.259, 5.341, -1.888], [-2.518, 2.67, -1.888], [-5.036, 3.561, -0.629], [-6.294, 0.89, -0.629], [-5.036, 0.0, -0.629], [-6.294, 4.451, -0.629], [-2.518, 3.561, -0.629], [-3.777, 0.89, -0.629], [-2.518, 0.0, -0.629], [-3.777, 4.451, -0.629], [0.0, 3.561, -0.629], [-1.259, 0.89, -0.629], [0.0, 0.0, -0.629], [-1.259, 4.451, -0.629], [-3.777, 5.341, 0.629], [-5.036, 2.67, 0.629], [-3.777, 1.78, 0.629], [-5.036, 6.231, 0.629], [-1.259, 5.341, 0.629], [-2.518, 2.67, 0.629], [-1.259, 1.78, 0.629], [-2.518, 6.231, 0.629], [-6.294, 5.341, 0.629], [-7.553, 2.67, 0.629], [-6.294, 1.78, 0.629], [-7.553, 6.231, 0.629], [-2.518, 0.0, 1.888], [-3.777, 4.451, 1.888], [-2.518, 3.561, 1.888], [-3.777, 0.89, 1.888], [0.0, 0.0, 1.888], [-1.259, 4.451, 1.888], [0.0, 3.561, 1.888], [-1.259, 0.89, 1.888], [-5.036, 0.0, 1.888], [-6.294, 4.451, 1.888], [-5.036, 3.561, 1.888], [-6.294, 0.89, 1.888], [-1.259, 1.78, 3.147], [-2.518, 6.231, 3.147], [-1.259, 5.341, 3.147], [-2.518, 2.67, 3.147], [-6.294, 1.78, 3.147], [-7.553, 6.231, 3.147], [-6.294, 5.341, 3.147], [-7.553, 2.67, 3.147], [-3.777, 1.78, 3.147], [-5.036, 6.231, 3.147], [-3.777, 5.341, 3.147], [-5.036, 2.67, 3.147], [-5.037, 3.563, 4.402], [-0.005, 0.006, 4.394], [-0.003, 3.571, 4.397], [-2.523, 0.001, 4.404], [-6.293, 0.887, 4.407], [-2.521, 3.559, 4.406], [-1.267, 0.892, 4.408], [-6.292, 4.451, 4.41], [-5.034, 0.001, 4.407], [-3.777, 4.447, 4.409], [-1.268, 4.451, 4.405], [-3.778, 0.891, 4.406], [-0.005, 2.681, 5.65], [-0.005, 6.24, 5.648], [-5.046, 2.674, 5.658], [-6.303, 1.782, 5.665], [-2.523, 6.236, 5.66], [-5.036, 6.232, 5.662], [-2.524, 2.67, 5.661], [-1.261, 1.783, 5.67], [-1.264, 5.342, 5.668], [-3.779, 5.339, 5.675], [-6.298, 5.345, 5.669], [-3.786, 1.782, 5.672], [-7.56, 3.559, 6.899], [-0.003, 7.117, 6.898], [-5.037, 3.552, 6.92], [-2.524, -0.008, 6.922], [-5.037, 7.11, 6.921], [-2.523, 3.553, 6.921], [-6.293, 0.885, 6.929], [-1.267, 4.445, 6.931], [-1.266, 0.883, 6.929], [-6.295, 4.441, 6.928], [-3.782, 4.442, 6.941], [-3.782, 0.884, 6.937], [-7.55, 2.661, 8.124], [-0.004, 6.22, 8.124], [-5.035, 2.661, 8.162], [-2.519, 2.661, 8.161], [-2.52, 6.222, 8.16], [-5.037, 6.22, 8.161], [-6.292, 1.79, 8.208], [-1.258, 1.792, 8.208], [-1.263, 5.35, 8.21], [-6.296, 5.352, 8.204], [-3.776, 1.796, 8.222], [-3.777, 5.357, 8.222], [-7.556, 3.548, 9.306], [0.001, 7.106, 9.306], [-5.044, 3.558, 9.368], [-2.512, 3.558, 9.366], [-5.039, 7.118, 9.366], [-2.507, -0.005, 9.366], [-6.302, 4.393, 9.461], [-1.25, 0.834, 9.466], [-6.299, 0.83, 9.465], [-1.256, 4.393, 9.468], [-3.772, 0.837, 9.477], [-3.778, 4.395, 9.475], [-7.561, 2.759, 10.38], [-0.001, 6.322, 10.383], [-2.495, 2.78, 10.46], [-5.064, 2.778, 10.46], [-5.057, 6.343, 10.463], [-2.49, 6.344, 10.464], [-6.333, 4.631, 10.869], [-6.334, 1.074, 10.872], [-1.227, 1.069, 10.876], [-1.234, 4.629, 10.877], [-3.776, 1.058, 10.934], [-3.775, 4.621, 10.933], [-3.778, 2.893, 11.717], [-3.774, 6.453, 11.721], [-7.557, 3.743, 11.868], [-7.555, 0.183, 11.871], [-1.901, 3.437, 14.014], [-5.655, 3.441, 14.012], [-5.654, 7.001, 14.014], [-1.9, 6.998, 14.016], [-3.772, 1.595, 14.075], [-3.772, 5.154, 14.076], [-7.55, 1.734, 14.096], [-7.55, 5.293, 14.096], [-5.654, 1.666, 16.002], [-1.894, 1.665, 16.004], [-5.654, 5.226, 16.002], [-1.894, 5.225, 16.004], [-7.553, 7.014, 16.625], [-3.776, 6.999, 16.635], [-7.553, 3.453, 16.625], [-3.776, 3.439, 16.635], [-5.665, 7.011, 18.138], [-1.887, 7.011, 18.138], [-5.665, 3.451, 18.138], [-1.887, 3.451, 18.138], [-7.551, 5.233, 18.744], [-3.776, 5.229, 18.748], [-7.551, 1.672, 18.744], [-3.776, 1.668, 18.748], [-5.665, 5.234, 20.69], [-1.888, 5.233, 20.689], [-5.665, 1.674, 20.69], [-1.888, 1.673, 20.689], [-7.551, 7.014, 20.746], [-3.775, 7.013, 20.748], [-7.551, 3.454, 20.746], [-3.775, 3.453, 20.748], [-5.664, 7.013, 22.691], [-1.886, 7.009, 22.688], [-5.664, 3.452, 22.691], [-1.886, 3.448, 22.688], [-7.553, 5.232, 23.305], [-3.778, 5.231, 23.305], [-7.553, 1.671, 23.305], [-3.778, 1.671, 23.305], [-5.665, 5.238, 24.816], [-1.889, 5.223, 24.809], [-5.665, 1.678, 24.817], [-1.889, 1.662, 24.809], [-7.56, 3.451, 25.435], [-3.768, 3.45, 25.435], [-7.56, 7.012, 25.434], [-3.768, 7.01, 25.435]]}, "structure_relaxed_in_r2scan": {"lattice_angstrom": [[0.0, 7.121, 0.0], [-7.553, 0.0, 0.0], [3.148, -3.531, 41.701]], "species": ["Si", "Si", "Si", "Si", "Si", "Si", "Si", "Si", "Ti", "Ti", "Ti", "Ti", "O", "O", "O", "O", "O", "O", "O", "O", "O", "O", "O", "O", "C", "C", "C", "C", "C", "C", "C", "C", "C", "C", "C", "C", "C", "C", "C", "C", "C", "C", "C", "C", "C", "C", "C", "C", "C", "C", "C", "C", "C", "C", "C", "C", "C", "C", "C", "C", "C", "C", "C", "C", "C", "C", "C", "C", "C", "C", "C", "C", "C", "C", "C", "C", "C", "C", "C", "C", "C", "C", "C", "C", "C", "C", "C", "C", "C", "C", "C", "C", "C", "C", "C", "C", "C", "C", "C", "C", "C", "C", "C", "C", "C", "C", "C", "C", "C", "C", "C", "C", "C", "C", "C", "C", "C", "C", "C", "C", "C", "C", "C", "C", "C", "C", "C", "C", "C", "C", "C", "C", "C", "C", "C", "C", "C", "C", "C", "C", "C", "C", "C", "C", "C", "C", "C", "C", "C", "C", "C", "C", "C", "C", "C", "C", "C", "C", "C", "C", "C", "C", "C", "C", "C", "C", "C", "C", "C", "C", "C", "C", "C", "C", "C", "C", "C", "C", "C", "C", "C", "C", "C", "C", "C", "C", "C", "C", "C", "C", "C", "C", "C", "C", "C", "C", "C", "C", "C", "C", "C", "C", "C", "C", "C", "C", "C", "C", "C", "C", "C", "C", "C", "C", "C", "C", "O", "O", "O", "O", "O", "O", "O", "O", "O", "O", "O", "O", "Ti", "Ti", "Ti", "Ti", "Si", "Si", "Si", "Si", "Si", "Si", "Si", "Si", "Ti", "Ti", "Ti", "Ti", "Si", "Si", "Si", "Si", "Si", "Si", "Si", "Si", "Ti", "Ti", "Ti", "Ti", "Si", "Si", "Si", "Si", "Si", "Si", "Si", "Si", "Ti", "Ti", "Ti", "Ti", "Si", "Si", "Si", "Si", "Si", "Si", "Si", "Si", "Ti", "Ti", "Ti", "Ti"], "cartesian_positions_angstrom": [[-1.26, 7.008, -14.202], [-1.26, 3.447, -14.202], [-5.036, 3.334, -14.191], [-5.036, 6.895, -14.191], [-3.16, 5.15, -14.076], [-6.912, 1.589, -14.076], [-3.16, 1.589, -14.075], [-6.913, 5.15, -14.076], [-1.259, 5.486, -11.869], [-1.258, 1.926, -11.868], [-5.036, 4.623, -11.72], [-5.036, 1.062, -11.719], [-5.036, 6.356, -10.97], [-5.036, 2.796, -10.97], [-2.488, 6.379, -10.909], [-0.032, 6.381, -10.91], [-0.03, 2.821, -10.91], [-2.486, 2.82, -10.91], [-6.306, 4.525, -10.445], [-6.305, 0.966, -10.443], [-3.766, 0.963, -10.445], [-3.767, 4.526, -10.445], [-1.257, 0.96, -10.373], [-1.26, 4.522, -10.373], [-5.036, 6.17, -9.474], [-5.036, 2.61, -9.474], [-2.513, 6.176, -9.476], [-0.008, 6.176, -9.478], [-0.006, 2.616, -9.477], [-2.51, 2.614, -9.478], [-6.299, 5.334, -9.376], [-3.772, 1.773, -9.376], [-3.773, 5.333, -9.375], [-6.298, 1.773, -9.373], [-1.257, 1.767, -9.316], [-1.26, 5.329, -9.316], [-5.036, 0.02, -8.229], [-5.034, 3.58, -8.228], [0.002, 3.576, -8.216], [0.003, 7.134, -8.214], [-2.519, 0.016, -8.214], [-2.52, 3.573, -8.215], [-3.777, 0.889, -8.157], [-3.775, 4.45, -8.155], [-6.296, 0.889, -8.154], [-6.294, 4.449, -8.157], [-1.26, 4.441, -8.129], [-1.257, 0.881, -8.128], [-5.034, 6.227, -6.942], [-5.038, 2.662, -6.944], [-2.519, 6.224, -6.937], [-7.555, 2.666, -6.937], [-2.516, 2.664, -6.935], [-7.55, 6.224, -6.935], [-3.776, 1.779, -6.917], [-6.298, 1.777, -6.913], [-3.778, 5.337, -6.913], [-6.291, 5.337, -6.916], [-1.258, 5.336, -6.905], [-1.258, 1.773, -6.902], [0.0, 0.003, -5.67], [-2.518, 3.563, -5.669], [-2.52, 7.122, -5.671], [-5.033, 7.124, -5.674], [-5.037, 3.563, -5.678], [0.002, 3.562, -5.669], [-3.778, 4.452, -5.658], [-3.777, 0.894, -5.663], [-6.294, 4.454, -5.66], [-6.292, 0.89, -5.66], [-1.26, 0.892, -5.653], [-1.257, 4.453, -5.658], [-5.034, 2.672, -4.412], [-7.555, 6.231, -4.409], [-2.519, 2.669, -4.407], [-7.55, 2.668, -4.408], [-2.517, 6.23, -4.408], [-6.297, 5.341, -4.404], [-5.038, 6.23, -4.411], [-3.778, 1.779, -4.405], [-3.777, 5.342, -4.404], [-1.259, 1.78, -4.4], [-6.291, 1.779, -4.405], [-1.259, 5.338, -4.403], [0.0, 0.0, -3.147], [-1.259, 4.451, -3.147], [0.0, 3.561, -3.147], [-1.259, 0.89, -3.147], [-5.036, 0.0, -3.147], [-6.294, 4.451, -3.147], [-5.036, 3.561, -3.147], [-6.294, 0.89, -3.147], [-2.518, 0.0, -3.147], [-3.777, 4.451, -3.147], [-2.518, 3.561, -3.147], [-3.777, 0.89, -3.147], [-6.294, 1.78, -1.888], [0.0, 6.231, -1.888], [-6.294, 5.341, -1.888], [0.0, 2.67, -1.888], [-3.777, 1.78, -1.888], [-5.036, 6.231, -1.888], [-3.777, 5.341, -1.888], [-5.036, 2.67, -1.888], [-1.259, 1.78, -1.888], [-2.518, 6.231, -1.888], [-1.259, 5.341, -1.888], [-2.518, 2.67, -1.888], [-5.036, 3.561, -0.629], [-6.294, 0.89, -0.629], [-5.036, 0.0, -0.629], [-6.294, 4.451, -0.629], [-2.518, 3.561, -0.629], [-3.777, 0.89, -0.629], [-2.518, 0.0, -0.629], [-3.777, 4.451, -0.629], [0.0, 3.561, -0.629], [-1.259, 0.89, -0.629], [0.0, 0.0, -0.629], [-1.259, 4.451, -0.629], [-3.777, 5.341, 0.629], [-5.036, 2.67, 0.629], [-3.777, 1.78, 0.629], [-5.036, 6.231, 0.629], [-1.259, 5.341, 0.629], [-2.518, 2.67, 0.629], [-1.259, 1.78, 0.629], [-2.518, 6.231, 0.629], [-6.294, 5.341, 0.629], [-7.553, 2.67, 0.629], [-6.294, 1.78, 0.629], [-7.553, 6.231, 0.629], [-2.518, 0.0, 1.888], [-3.777, 4.451, 1.888], [-2.518, 3.561, 1.888], [-3.777, 0.89, 1.888], [0.0, 0.0, 1.888], [-1.259, 4.451, 1.888], [0.0, 3.561, 1.888], [-1.259, 0.89, 1.888], [-5.036, 0.0, 1.888], [-6.294, 4.451, 1.888], [-5.036, 3.561, 1.888], [-6.294, 0.89, 1.888], [-1.259, 1.78, 3.147], [-2.518, 6.231, 3.147], [-1.259, 5.341, 3.147], [-2.518, 2.67, 3.147], [-6.294, 1.78, 3.147], [-7.553, 6.231, 3.147], [-6.294, 5.341, 3.147], [-7.553, 2.67, 3.147], [-3.777, 1.78, 3.147], [-5.036, 6.231, 3.147], [-3.777, 5.341, 3.147], [-5.036, 2.67, 3.147], [-5.036, 3.558, 4.406], [-0.001, -0.004, 4.403], [0.001, 3.56, 4.402], [-2.517, -0.001, 4.405], [-6.296, 0.888, 4.407], [-2.52, 3.56, 4.405], [-1.259, 0.889, 4.407], [-6.293, 4.45, 4.407], [-5.038, -0.002, 4.406], [-3.778, 4.448, 4.409], [-1.26, 4.448, 4.406], [-3.777, 0.886, 4.408], [-0.002, 2.671, 5.653], [-0.004, 6.229, 5.655], [-5.034, 2.667, 5.66], [-6.295, 1.78, 5.67], [-2.523, 6.231, 5.661], [-5.034, 6.228, 5.659], [-2.518, 2.669, 5.659], [-1.26, 1.778, 5.671], [-1.265, 5.34, 5.668], [-3.777, 5.337, 5.676], [-6.294, 5.341, 5.67], [-3.776, 1.778, 5.673], [-7.554, 3.555, 6.9], [-0.0, 7.117, 6.9], [-5.04, 3.556, 6.913], [-2.521, -0.003, 6.914], [-5.036, 7.115, 6.912], [-2.518, 3.558, 6.912], [-6.293, 0.885, 6.938], [-1.26, 4.446, 6.937], [-1.262, 0.884, 6.94], [-6.296, 4.446, 6.938], [-3.78, 4.442, 6.946], [-3.78, 0.884, 6.943], [-7.555, 2.664, 8.127], [0.0, 6.224, 8.126], [-5.035, 2.67, 8.156], [-2.52, 2.672, 8.154], [-2.516, 6.231, 8.156], [-5.036, 6.231, 8.156], [-6.294, 1.798, 8.216], [-1.264, 1.799, 8.216], [-1.259, 5.357, 8.215], [-6.293, 5.358, 8.216], [-3.776, 1.8, 8.229], [-3.776, 5.362, 8.229], [-7.553, 3.55, 9.316], [0.001, 7.11, 9.315], [-5.04, 3.554, 9.375], [-2.514, 3.554, 9.375], [-5.039, 7.114, 9.376], [-2.512, -0.007, 9.375], [-6.3, 4.397, 9.477], [-1.251, 0.836, 9.476], [-6.3, 0.837, 9.477], [-1.253, 4.396, 9.476], [-3.776, 0.83, 9.474], [-3.777, 4.39, 9.474], [-7.554, 2.744, 10.373], [0.0, 6.304, 10.374], [-2.505, 2.746, 10.444], [-5.047, 2.746, 10.444], [-5.045, 6.306, 10.445], [-2.505, 6.308, 10.445], [-6.325, 4.604, 10.908], [-6.326, 1.043, 10.908], [-1.228, 1.042, 10.908], [-1.23, 4.603, 10.908], [-3.775, 1.017, 10.969], [-3.776, 4.578, 10.969], [-3.776, 2.845, 11.717], [-3.775, 6.406, 11.718], [-7.554, 3.711, 11.868], [-7.553, 0.151, 11.869], [-1.899, 3.388, 14.075], [-5.653, 3.389, 14.075], [-5.653, 6.949, 14.076], [-1.899, 6.949, 14.076], [-3.776, 1.573, 14.193], [-3.776, 5.133, 14.193], [-7.552, 1.686, 14.198], [-7.552, 5.246, 14.198], [-5.661, 1.62, 16.177], [-1.891, 1.62, 16.177], [-5.661, 5.181, 16.177], [-1.891, 5.181, 16.177], [-7.552, 6.964, 16.765], [-3.776, 6.96, 16.772], [-7.552, 3.404, 16.765], [-3.776, 3.399, 16.772], [-5.665, 6.966, 18.298], [-1.887, 6.965, 18.298], [-5.665, 3.405, 18.298], [-1.887, 3.405, 18.298], [-7.553, 5.186, 18.884], [-3.776, 5.184, 18.885], [-7.553, 1.625, 18.884], [-3.776, 1.624, 18.885], [-5.664, 5.186, 20.824], [-1.888, 5.186, 20.823], [-5.664, 1.626, 20.824], [-1.888, 1.625, 20.823], [-7.553, 6.967, 20.874], [-3.776, 6.967, 20.876], [-7.553, 3.407, 20.874], [-3.776, 3.406, 20.876], [-5.664, 6.968, 22.816], [-1.888, 6.967, 22.815], [-5.664, 3.408, 22.816], [-1.888, 3.406, 22.815], [-7.552, 5.188, 23.4], [-3.777, 5.188, 23.4], [-7.552, 1.628, 23.4], [-3.777, 1.627, 23.4], [-5.664, 5.19, 24.932], [-1.888, 5.185, 24.928], [-5.664, 1.629, 24.932], [-1.888, 1.624, 24.928], [-7.556, 3.407, 25.523], [-3.773, 3.407, 25.523], [-7.556, 6.968, 25.523], [-3.773, 6.967, 25.523]]}}], "notes_on_the_results": {"notes": ["the search could add or remove atoms at the chemical potentials given, as if from a reservoir, and the interface energy includes what that gained; had the two crystals been their only source, with pure elements left over, the same cells would give −2.28 J/m², or less if those elements reacted in turn"]}, "run_times": ["structure search with the learned potential PET-MAD, 3 runs (176 to 280 atoms): 1,476 to 2,236 s each on 16 vCPUs (AMD EPYC).", "r²SCAN relaxation in our DFT code, 2 runs (176 to 280 atoms): 768 to 930 s each on 16 vCPUs (Intel Xeon).", "r²SCAN single point in our DFT code, 2 runs (176 to 280 atoms): 862 to 1,876 s each on 16 vCPUs (Intel Xeon)."]}